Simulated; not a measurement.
{"formula": "AlSeI", "space_group": "Pca2_1", "property": "electric field gradients and quadrupole couplings", "method": {"name": "r²SCAN+rVV10", "program": "dft", "known_error": "In our tests on 74 crystals, 83 quadrupole couplings of various elements lay typically 10% from the measured ones, and within 25% four times in five, though small ones can be far off."}, "notes": ["The gradients are for atoms at rest. Vzz is the tensor's principal value of largest size. A coupling is the size of eQVzz/h, for the isotope's tabulated quadrupole moment Q (Stone, IAEA, INDC(NDS)-0833, 2021).", "Spin–orbit coupling is left out, which can move the gradients at and beside I. In our tests it moved some heavy elements' by next to nothing, and Bi's in Bi₂Se₃ by over half.", "The remaining notes are on the crystal's structure and ground state.", "The gap in r²SCAN+rVV10 is typically 20 to 30% too narrow, by our tests.", "With spin–orbit coupling a gap in r²SCAN+rVV10 is usually too narrow, so it needn't be nearer the real one than the gap without."], "values": {"sites": {"Al": {"Vzz_1e21_V_per_m2": -1.42, "asymmetry": 0.1, "isotope": "27Al", "quadrupole_coupling_size_MHz": 5.04, "highest_NQR_line_MHz": 1.51}, "Se": {"Vzz_1e21_V_per_m2": -15.7, "asymmetry": 0.14}, "I": {"Vzz_1e21_V_per_m2": 50.9, "asymmetry": 0.05, "Vzz_axis": "towards a neighbouring Al", "isotope": "127I", "quadrupole_coupling_size_MHz": 847, "highest_NQR_line_MHz": 254}}}, "structure": {"cell": {"a": 6.716, "b": 9.119, "c": 6.356}, "sites": [["Al", "4a", 0.0871, 0.1152, 0], ["Se", "4a", 0.0689, 0.1094, 0.3834], ["I", "4a", 0.0436, 0.6447, 0.3816]], "relaxed_in": "r²SCAN+rVV10", "starting_structure": "a calculated one, made by putting other elements into a structure from the Materials Project or the Crystallography Open Database and relaxing it with the learned potential PET-OMat"}, "ground_state": {"method": "r²SCAN+rVV10", "program": "dft", "energy_above_hull_meV_per_atom": 8, "magnetic_order": "none"}, "notes_on_the_results": {"notes": ["Among the atoms of I, Vzz lies along 4 different directions.", "By Löwdin's projections, I's p orbital along the axis of Vzz holds 1.50 electrons, and the two across it 1.88 each on average. These counts move charge from anions to cations, so they compare only between sites with like neighbours, and to about 0.03 electron. In our tests such counts followed large changes of a gradient, but not always those of about 10%.", "The remaining notes are on the crystal's structure and ground state.", "The crystal lies 8 meV per atom above another structure of this formula, one built by analogy with a form of InSeI, in space group I4_1/a."]}, "run_times": {"this_property": ["r²SCAN+rVV10 single point with electric field gradients (12 atoms, 96 k-points): 55 s on 4 vCPUs (Intel Xeon).", "r²SCAN+rVV10 single point (12 atoms, 96 k-points): 76 s on 4 vCPUs (Intel Xeon).", "Together these used 8.7 vCPU-minutes."]}}